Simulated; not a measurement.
{"formula": "WCo3", "space_group": "P6_3/mmc", "property": "dilute substitutional solute", "of": {"solute": "Ba"}, "method": {"name": "r²SCAN supercell, relaxed in a fixed cell and corrected for its strain", "program": "dft", "known_error": "In pure non-magnetic metals, plain r²SCAN missed 22 measured heats of solution by 0.13 eV on average and up to 0.5, 32 changes of volume by 0.6 Å³ and up to 3.8, with transition metals' the worst, and 18 bindings with a vacancy by 0.07 eV and up to 0.2, and all three heats at saturation were 0.3 to 0.7 eV too high; no compound was checked; no magnet was checked in this functional."}, "notes": ["One atom of Ba took the place of one of W or Co in an antiferromagnetic supercell of 64 atoms that repeats every 9.7 Å, and the atoms were relaxed in the fixed cell. Each of three unlike sites was calculated.", "The values leave out spin–orbit coupling.", "The remaining notes are on the crystal's structure and ground state.", "r²SCAN puts the magnetic metals Cr, Fe and Co too low in energy beside many of their compounds, so one that has been made can seem unstable, most of all where that element is among its competing phases.", "A non-collinear magnetic order, of which none was calculated, may be lower.", "r²SCAN can give a metal moments that are too large, or that the real one lacks, and can choose the wrong order."], "caution": "Some of these results are doubtful; see the notes after them.", "values": {"replaces": "W", "heat_of_solution_from_its_element_eV": 5.44, "chemical_potential_of_the_replaced_atom_for_that_heat_from_its_element_eV": 0.0, "heat_of_solution_at_saturation_eV": 5.44, "change_of_volume_Å3_per_solute_atom": 11.4}, "structure": {"cell": {"a": 5.071, "c": 4.131}, "sites": [["W", "2c", "1/3", "2/3", 0.25], ["Co", "6h", 0.8373, 0.6746, 0.25]], "relaxed_in": "r²SCAN", "starting_structure": "a measured one from the Crystallography Open Database"}, "ground_state": {"method": "r²SCAN", "program": "dft", "energy_above_hull_meV_per_atom": 88, "magnetic_order": "antiferromagnetic"}, "notes_on_the_results": {"notes": ["Its heat of solution on W is 5.44 eV, counted from bcc Ba (space group Im-3m). By these energies the host lies above a mixture of other phases, and so can't grow in equilibrium. The conditions that those would set stand in for its growth, with a chemical potential, counted from the element at 0 K, of 0.00 eV for W. The heat would be 7.40 eV on Co and 7.50 eV on Co. None of the compounds of Ba that were calculated would form first in that growth, so the heat at saturation is the same. The higher the heat at saturation, the less dissolves. The host lies 88 meV per atom above its competing phases of other formulas, and is taken as level with them for the chemical potentials, which is a convention: setting them by the host and some of those phases could move a heat by many times that much.", "With the Ba on W, relaxing moves the nearest atoms: 12 Co by 0.10 Å outwards on average. The Ba stays on the site, and as nearest neighbours has 12 Co at 2.62 to 2.66 Å. By the cell's stress and the host's bulk modulus, each atom of Ba would swell the crystal by 11.4 Å³, or 99% of a mean atom's volume. For the fixed cell's strain, 0.09 eV has been taken off its energy there. For a large misfit, larger cells changed the heats by up to 0.2 eV in our three tests, and may change them by more. The Ba itself has next to no moment. The cell has a net moment of 0.38 μB.", "On Co the Ba would change the volume by +16.9 Å³, and has 8 Co at 2.45 to 2.81 Å and 4 W at 2.77 to 2.87 Å.", "With the Ba on Co, a check fails. It changes the moments of atoms over 5.1 Å away by up to 0.5 μB, so the supercell has left the crystal's magnetic state. That bears only on a much dearer site's figure.", "No site between the atoms was calculated. Each cell was relaxed again after the Ba had been pushed 0.3 Å off its place, so that no symmetry could hold it. That gained no more than 0.02 eV. A lower form may still have been missed. Zero-point motion and the entropy of vibrations are left out.", "The remaining notes are on the crystal's structure and ground state.", "In its magnetic order, a distortion strains the crystal by up to 0.6% and shifts atoms by up to 0.01 Å, which is averaged out in the structure that is given."]}, "run_times": {"this_property": ["Choice of a supercell: 3 s on 16 vCPUs (AMD EPYC).", "r²SCAN single point, 3 runs (16 atoms, 864 k-points, spin-polarised): 26 to 31 s each on 16 vCPUs (AMD EPYC), summing to 86 s.", "r²SCAN single point, 3 runs (64 atoms, 6×6×6 k-mesh, spin-polarised): 6.0 to 7.1 min each on 32 vCPUs (AMD EPYC), summing to 20 min.", "r²SCAN relaxation in a fixed cell, 9 runs (64 atoms, 3×3×3 k-mesh, spin-polarised): from 3.2 min (6 steps) to 7.3 min (7 steps) on 16 vCPUs (AMD EPYC), summing to 46 min.", "Together these used 23 vCPU-hours.", "Its runs, timed or not, include those on the perfect crystal, but not any shared ones behind its elements' energies and its competing phases."]}}